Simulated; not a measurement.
{"property": "core-level binding energies and their shifts (XPS)", "surface": "bare NiSi(010), in the setting Pnma, whose b is the shortest axis", "species": "HI (hydrogen iodide), adsorbed whole. Its I is bonded to 1 Ni of the surface.", "structure_from": "r²SCAN+rVV10 in our DFT code relaxed it, after a search with a learned potential. It's the lowest structure found in which the adsorbate stays whole, but the search also met a lower product of a reaction. In that functional it lies at -0.62 eV from the clean slab and the free adsorbate.", "series": ["Core levels after adsorption of the hydrogen halides on bare NiSi(010), in the setting Pnma, whose b is the shortest axis, changing the halogen", "Core levels after adsorption of HI on bare silicides and aluminides, changing the compound"], "slab": "The slab was cut from the bulk crystal, with 5 atomic layers. The lowest 2 are held at the bulk's places. Here its cell has 40 Ni, 40 Si, I and H in all, on 1.13 nm², which makes 0.89 of the added species per nm². This five-layer slab takes a (1×2) distortion of up to 0.5 Å, which is calculated and not a measured one, and an adsorbate can change it. The clean face is metastable, as a rearranged form of a slab of 80 atoms lies about 0.1 eV lower in r²SCAN+rVV10.", "definition": "A binding energy is the energy that takes one electron out of that atom's core shell, with the other electrons relaxed and the nuclei held, as in the main line of an X-ray photoelectron spectrum (XPS). It counts from the Fermi level. For a shift from a gas, the clean face's work function is added. A shift is this line less the other, so that a positive one is a higher binding energy. Its initial-state part is the change in the depth of the shell's Kohn–Sham level without a hole, and its final-state part is the rest, which is negative where the hole is better screened. Satellites, multiplets and vibrations are left out.", "method": "Plane-wave PAW DFT in VASP 6.6.1, in r²SCAN, RPBE and PBEsol, all on that one structure, with a cutoff of 450 eV, real-space projectors, Gaussian smearing of 0.15 eV, a shifted 3×3 mesh, and the Coulomb kernel cut off across the vacuum. The PAW files are Ni, Si_GW, I and H. Each energy is the difference of two self-consistent total energies, with and without the hole (ΔSCF). The hole is spherical and has no spin, and the rest of the core is frozen. The runs have no spin. The electron goes to the Fermi level. Our own classical correction, for a charge and its mirror image with the calculated dipole, takes out the repulsion of the hole's periodic images. Charges are Bader's, from critic2, and count the hole's own. They're only a rough guide to a shift, since a hole makes its atom's basin swell, and the border between two atoms of one element moves easily. So a species' gain of Bader electrons overstates what the hole draws from the slab, most of all where its atom is bonded to the surface. A bond here is a distance within about 0.4 Å of the sum of two covalent radii.", "scale": "The calculation gives only differences, so each functional is made to match one measured line of each element, which no shift depends on: I 3d5/2 at 627.56 eV in HI gas (as given by Beach, 1985); Ni 2p3/2 at 852.8 eV from the Fermi level in NiAl (as given by Hsu et al., 1988); Si 2p3/2 at 107.1 eV in SiH4 gas (our estimate from the 107.3 eV that Ozaki et al., 2016 give for Si 2p, which we take for the doublet's centre).", "known_errors": "Our lab check was on faces of metals, clean and with atoms or small molecules. r²SCAN missed 19 measured shifts of the substrate's own top atoms by 0.07 eV on average, or 20% of their mean size (RPBE by 0.06 eV and PBEsol by 0.06 eV), and by 0.1 at most, and had the right sign in 15 of the 15 of 0.2 eV or more. It missed 34 binding energies by 0.20 eV on average, or 0.05% (RPBE by 0.26 eV and PBEsol by 0.27 eV), and by 0.7 at most. In a change of those from one species or surface to another it missed by 0.29 eV, or 23% of the changes' mean size. That met our own marks. It had no case like this one, with such a species on this sort of substrate, so these values' errors may be larger. The scale of Ni is set in a metallic crystal, and carries over to other materials less well. On such scales r²SCAN's binding energies of gases were off from measurements by -0.1 to +0.1 eV for Sn, -1.2 to -0.3 eV for Ti, -1.1 to -0.3 eV for Cr, +0.3 to +0.4 eV for Fe and +0.2 to +0.9 eV for Co (at most 0.3%), and no other element was tested. A distance between such a line and another element's has that error too, and shifts between like compounds should be surer. On the molecules by which we chose the PAW files, r²SCAN's shifts differed on average from those of all-electron PySCF, whose whole core relaxes, by 0.05 eV for I (1%; 3 molecules; 0.32 eV in the final-state part alone), 0.08 eV for Ni (8%; 3 molecules; 0.23 eV in the final-state part alone) and 0.18 eV for Si (7%; 6 molecules; 0.11 eV in the final-state part alone). In tests on Al, Cu or Ru, a line moved by 0.02 eV on average and 0.07 at most with the holes twice as far apart, at the same coverage (6 holes, in PBEsol); by 0.01 eV on average and 0.02 at most with a finer k-mesh (6 holes, in PBEsol); by 0.04 eV on average and 0.14 at most with a cutoff of 600 eV and exact projectors (6 holes, in r²SCAN). At the top of a tall species the holes' distance moved one by 0.11 eV. No thicker slab of a metal was tested. No shift of a surface species from a free molecule was checked against measurements, and such a one also has the error of the face's vacuum level. The lines are for this coverage, and include the field of the species in the other cells. In three PBEsol tests outside metals, a quarter of the coverage moved a line by 0.14 to 0.37 eV, or 14 to 27% of the species' change to the vacuum level. A line also depends on its structure: bonds 0.02 Å shorter moved one molecule's Hf 4f by 0.22 eV.", "substrate": {"about": "Its own lines are of a hole in a supercell of 96 atoms of the bulk crystal, at the slab's calculated lattice. The scales' crystals have lattices of their own, so even a pure metal's line can differ a little from the one that sets its scale.", "binding_energy_eV": {"Ni 2p3/2": {"r²SCAN": 853.74, "RPBE": 853.68, "PBEsol": 853.66}, "Si 2p3/2": {"r²SCAN": 99.57, "RPBE": 99.68, "PBEsol": 99.77}}, "clean_face's_work_function_eV": {"r²SCAN": 4.72, "RPBE": 4.54, "PBEsol": 4.73}, "work_function_with_the_species_in_r²SCAN_eV": 4.21}, "lines": [{"line": "I 3d5/2", "atom": "I1", "which_is": "I in HI, bonded to H, and to Ni of the surface", "atoms_like_it_with_itself": 1, "bond_lengths_ang": {"H": [1.64], "surface Ni": [2.63]}, "height_over_the_clean_face's_outermost_heavy_atom_ang": 2.7, "binding_energy_eV": {"r²SCAN": 620.9, "RPBE": 620.82, "PBEsol": 620.8}, "shifts": [{"from": "free HI's I bonded to H", "eV": {"r²SCAN": -1.94, "RPBE": -2.2, "PBEsol": -2.03}, "initial-state_part_in_r²SCAN_eV": 1.17, "final-state_part_in_r²SCAN_eV": -3.11}], "in_r²SCAN": {"bader_charge_without_and_with_the_hole_e": [0.11, 0.34], "species'_gain_of_bader_electrons_with_the_hole": 0.74, "correction_for_the_hole's_images_already_included_eV": -0.01}}, {"line": "Ni 2p3/2", "atom": "Ni2", "which_is": "surface Ni bonded to 5 Si, and to I of the species", "atoms_like_it_with_itself": 1, "bond_lengths_ang": {"Si": [2.26, 2.38, 2.43, 2.46, 2.48], "species I": [2.63]}, "height_over_the_clean_face's_outermost_heavy_atom_ang": 0.3, "binding_energy_eV": {"r²SCAN": 852.75, "RPBE": 852.74, "PBEsol": 852.74}, "shifts": [{"from": "the substrate's own line", "eV": {"r²SCAN": -0.99, "RPBE": -0.94, "PBEsol": -0.92}, "initial-state_part_in_r²SCAN_eV": -0.92, "final-state_part_in_r²SCAN_eV": -0.07}], "in_r²SCAN": {"bader_charge_without_and_with_the_hole_e": [-0.31, 0.06], "correction_for_the_hole's_images_already_included_eV": 0.0}}], "agreement_of_the_functionals": {"shifts_whose_sign_they_agree_on": 2, "shifts_whose_sign_they_disagree_on": 0, "their_mean_span": "0.16 eV, or 11% of the shifts' mean size"}, "clean_face's_top_atoms'_binding_energies_in_r²SCAN_eV": ["Ni bonded to 4 Si, 0.0 Å deep: 852.90", "Ni bonded to 5 Si, 0.1 Å deep: 852.82", "Ni bonded to 6 Si, 1.4 Å deep: 853.49", "Ni bonded to 6 Si, 2.0 Å deep: 853.55"], "structure": {"about": "In Å, with z along the outward normal. The atoms with lines are numbered, and the rest of the species and the slab's nearest atoms follow.", "cell_ang": [[10.179, 0.0, 0.0], [0.0, 11.095, 0.0], [0.0, 0.0, 21.0]], "atoms": ["I1 0.00 0.00 0.00", "Ni2 0.72 0.83 -2.39", "H 1.34 -0.23 0.91", "Si 1.57 1.12 -4.46", "Si -0.54 2.83 -2.68", "Si 1.98 2.90 -2.61", "Si 2.15 -1.06 -3.06", "Si -0.51 -0.66 -3.94", "Ni 3.27 0.86 -2.93", "Ni -1.84 0.86 -2.93", "Ni 0.77 3.21 -4.75"]}, "run_times": ["the ground state of a slab in VASP, in PBEsol and then RPBE and then r²SCAN (82 atoms): 1,911 s on 16 vCPUs (AMD EPYC).", "a core hole of a slab in VASP, in PBEsol and then RPBE and then r²SCAN, 2 runs (82 atoms): 1,219 to 1,361 s each on 16 vCPUs (AMD EPYC)."]}